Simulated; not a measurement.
{"formula": "Cu3Si", "space_group": "Pm-3m", "property": "Bader charges", "method": {"name": "r²SCAN, with Bader's analysis of the density", "program": "our DFT code", "known_error": "In our tests on over 100 crystals, our DFT code's and VASP's mean charges of an element differed by 0.01 e in the median, and by about 0.3 e at most, in perchlorates, where our DFT code's match a calculation with all the electrons."}, "notes": ["A Bader charge is not an oxidation state: in a salt it's usually smaller, and in an alloy it also counts how the atoms share the space.", "Our own script averages the atoms' charges, and gives any maximum of the density on a bond between two like atoms of a non-metal or metalloid to those atoms.", "Electrons between the atoms, as in an electride, count as an atom's unless the density has a maximum there."], "caution": "The crystal's structure or ground state is in some doubt; see the notes after the results.", "values": {"mean_charges_e": {"Cu": -0.01, "Si": 0.02}, "mean_basin_volumes_Å3": {"Cu": 11.1, "Si": 13.3}}, "structure": {"cell": {"a": 3.596}, "sites": [["Cu", "3c", 0, 0.5, 0.5], ["Si", "1a", 0, 0, 0]], "relaxed_in": "r²SCAN", "starting_structure": "a calculated one from the Alexandria database"}, "ground_state": {"method": "r²SCAN", "program": "our DFT code", "energy_above_hull_meV_per_atom": 36, "magnetic_order": "none"}, "notes_on_the_results": {"notes": ["The remaining notes are on the crystal's structure and ground state.", "Another structure of this formula, one built by analogy in space group Pmmn, lies 24 meV per atom below the crystal."]}, "run_times": {"this_property": ["Our DFT code, r²SCAN single point with Bader charges (4 atoms, 4,394 k-points): 10 s on 4 vCPUs (AMD EPYC)."]}}